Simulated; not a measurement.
{"formula": "MgAg4Au2", "space_group": "P1", "property": "Bader charges", "method": {"name": "r²SCAN, with Bader's analysis of the density", "program": "our DFT code", "known_error": "In our tests on over 100 crystals, our DFT code's and VASP's mean charges of an element differed by 0.01 e in the median, and by about 0.3 e at most, in perchlorates, where our DFT code's match a calculation with all the electrons."}, "notes": ["Sites are numbered by element in the order of the structure's list, and are given only where an element's atoms differ by 0.05 e or more.", "A Bader charge is not an oxidation state: in a salt it's usually smaller, and in an alloy it also counts how the atoms share the space.", "Our own script averages the atoms' charges, and gives any maximum of the density on a bond between two like atoms of a non-metal or metalloid to those atoms.", "Electrons between the atoms, as in an electride, count as an atom's unless the density has a maximum there.", "The values leave out spin–orbit coupling."], "values": {"mean_charges_e": {"Mg": 1.6, "Ag": -0.12, "Au": -0.55}, "charges_of_unlike_sites_e": {"Ag1": -0.15, "Ag2": -0.13, "Ag3": -0.2, "Ag4": -0.14, "Ag5": -0.19, "Ag6": -0.02, "Ag7": -0.1, "Ag8": -0.07, "Au1": -0.55, "Au2": -0.62, "Au3": -0.45, "Au4": -0.59}, "mean_basin_volumes_Å3": {"Mg": 5.9, "Ag": 18.3, "Au": 21.2}}, "structure": {"cell": {"a": 5.813, "b": 6.49, "c": 7.695, "alpha": 104.69, "beta": 112.15, "gamma": 102.88}, "sites": [["Mg", "1a", 0, 0, 0], ["Mg", "1a", 0.215, 0.7235, 0.5743], ["Ag", "1a", 0.1374, 0.1519, 0.7098], ["Ag", "1a", 0.2747, 0.2905, 0.4221], ["Ag", "1a", 0.501, 0.0134, 0.999], ["Ag", "1a", 0.6406, 0.1553, 0.7122], ["Ag", "1a", 0.7106, 0.7238, 0.5685], ["Ag", "1a", 0.777, 0.2944, 0.4241], ["Ag", "1a", 0.8455, 0.8649, 0.2864], ["Ag", "1a", 0.9169, 0.4351, 0.139], ["Au", "1a", 0.0684, 0.5893, 0.8509], ["Au", "1a", 0.345, 0.8612, 0.2892], ["Au", "1a", 0.4103, 0.4275, 0.1344], ["Au", "1a", 0.5664, 0.588, 0.8515]], "relaxed_in": "r²SCAN", "starting_structure": "a calculated one from the Alexandria database"}, "ground_state": {"method": "r²SCAN", "program": "our DFT code", "energy_above_hull_meV_per_atom": 45, "magnetic_order": "none"}, "run_times": {"this_property": ["Our DFT code, r²SCAN single point with Bader charges (14 atoms, 420 k-points): 87 s on 16 vCPUs (Intel Xeon)."]}}